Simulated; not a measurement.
{"material": "amorphous SiO₂/largely crystalline HfO₂ with an oxide layer of 75% La and 25% Hg", "family": "dipole layers between amorphous silica and largely crystalline hafnia", "design": {"dopant": "La", "codopant": "Hg", "share": 25}, "added_cations_1e14_per_cm2": {"Hg": 1.81, "La": 5.44}, "method": "Learned potentials made this structure. NEP89 quenched the two films, and PET-MAD relaxed them, and then, with every mass set to 25 u, melted the middle of the stack at 5000 K, held it at 3200 K for 4.5 ps, cooled it to 1400 K in 9 ps and then to 100 K, and relaxed it. r²SCAN at 500 eV (PAW, Γ point, dipole correction) then relaxed it for up to 12 steps, towards 0.12 eV/Å. Atoms tagged 0 stayed where the potentials put them, and those tagged 2 moved as one body. The undoped stacks' and crystalline oxides' values were calculated beforehand in the DFT code, with the same PAW files. A threshold shift is the vacuum step of a blank, which is the same stack with a layer of HfO₂, less this stack's.", "check_against_measurements": "This method missed its check: for six elements, differences between mean shifts were 0.32 V off, where 0.25 was allowed and predicting no change gives 0.44. That supports a large change's direction, and not its size. The other quantities are unchecked. No measured shift was compared for Hg.", "limits": "There is no silicon channel, gate metal or fixed charge, and the layer was put at the interface by hand. The potentials have no explicit long-range electrostatics. PET-MAD's energies favour large dipoles more than r²SCAN's do, so it probably exaggerates differences between layers. The slab's free faces can set its gap. The melt's height is fixed by an assumed volume for each oxide, which the added thickness mostly repeats.", "note": "This is one small glass. Its step scatters from glass to glass by 0.6 to 1.2 V, depending on the layer, so only the mean of many is a prediction. A state's shares are as the DFT code divides it among the atoms, and another division would give other shares.", "zero_of_the_shifts": "The blank only adds HfO₂ to HfO₂, which should shift nothing, yet its vacuum step lies 0.26 ± 0.05 V from that of the stack with no layer, for an unknown cause. So the zero of these shifts is unsure by about that much, and those from the blank were mostly more negative than the measured ones.", "threshold_shift_of_all_cells_V": {"mean": -0.756, "standard_error": 0.068, "cells": 102, "mean_from_the_stack_with_no_layer": -0.483}, "r2SCAN": {"vacuum_step_hafnia_less_silica_eV": -0.578, "slab_gap_eV": 2.993, "highest_filled_state_shares": {"O": 0.95, "Si": 0.0, "Hf": 0.05, "La": 0.0, "Hg": 0.0}, "lowest_empty_state_shares": {"O": 0.53, "Si": 0.01, "Hf": 0.02, "La": 0.07, "Hg": 0.37}, "threshold_shift_V": -1.252, "largest_force_left_eV_per_angstrom": 0.11, "dopants": {"Hg": {"effective_coordination_number": 2.22, "oxygen_bond_angstrom": 2.025, "share_of_its_oxygens_on_Si": 0.25, "share_of_its_oxygens_on_Hf": 0.5}, "La": {"effective_coordination_number": 5.72, "oxygen_bond_angstrom": 2.446, "share_of_its_oxygens_on_Si": 0.2, "share_of_its_oxygens_on_Hf": 0.89}}, "Si_O_Si_bridges": 44, "oxygens_on_one_Si": 8, "O_O_bonds": 0}, "structure_from_the_learned_potentials": {"cell_angstrom": [10.5, 10.5, 29.0], "elements": "O O Si O O Si O O O O Si Si O Si O O Si Si Si O Si O O O Si Si O O O O Si Si O O O O Si O O O O O Si O Si Si O Si O O O O Si O O O O O O O O Si O Si Si Si O O Si O O O O O Hf O O O O O O Hf Hf Hf Hf O Hf Hf O O O O O O O Hf O Hf O O O O O O Hf O Hf Hf O O Hf O Hf O O O O O Hf Hf Hf O O Hf O O O Hf O O O Hf Hf O O Hf O O O O Hf Hf O O O La Hg La La O La La Hg O O O O O O La O O O", "tags": "1001110011011110011100101001010001101000000101000011000101100111111101012112212121111221111122222121122112221122212211111111222211122122121122221111111111111111111", "positions_angstrom": [[7.751, 1.981, 14.079], [4.109, 6.675, 7.274], [1.584, 4.051, 7.798], [8.407, 8.019, 11.385], [6.945, 4.834, 10.868], [2.926, 3.377, 10.348], [2.352, 7.379, 5.521], [8.678, 5.124, 7.415], [2.826, 1.924, 9.711], [8.821, 3.52, 9.527], [1.629, 8.667, 6.242], [8.492, 4.442, 10.808], [1.734, 7.132, 14.677], [1.776, 8.528, 9.474], [6.455, 9.864, 11.93], [1.655, 8.47, 7.868], [7.398, 9.168, 8.331], [1.228, 6.376, 13.317], [7.932, 9.588, 11.269], [2.624, 3.123, 11.955], [3.836, 0.393, 6.1], [2.869, 3.189, 7.33], [2.372, 6.098, 12.201], [0.127, 3.354, 7.634], [3.546, 7.098, 11.604], [7.943, 5.652, 6.051], [7.91, 9.407, 5.231], [0.318, 8.075, 10.124], [6.96, 10.434, 7.411], [2.9, 7.636, 10.201], [5.672, 6.67, 7.694], [6.789, 10.482, 5.79], [5.194, 10.15, 5.549], [2.346, 10.032, 9.675], [3.978, 8.047, 12.813], [5.534, 3.272, 6.456], [9.847, 7.275, 11.166], [0.074, 8.82, 5.754], [6.182, 8.06, 8.39], [6.534, 6.389, 6.363], [7.602, 4.289, 5.178], [2.514, 9.981, 5.848], [3.943, 3.288, 6.1], [4.915, 0.366, 10.087], [9.007, 8.393, 5.957], [5.482, 0.647, 11.577], [3.984, 0.674, 7.705], [2.973, 6.073, 6.268], [8.116, 2.613, 7.081], [3.692, 1.853, 5.346], [1.283, 3.338, 16.1], [1.885, 4.264, 9.444], [9.042, 3.619, 7.929], [3.614, 4.779, 5.446], [7.008, 1.477, 5.145], [4.854, 6.306, 11.056], [8.846, 6.849, 5.404], [4.461, 3.886, 10.239], [8.588, 3.526, 12.19], [8.65, 8.45, 7.555], [5.913, 5.393, 8.662], [3.526, 0.57, 9.258], [9.056, 10.49, 12.043], [7.148, 2.886, 12.868], [3.183, 2.061, 13.104], [5.505, 5.112, 10.213], [9.494, 5.723, 10.8], [3.971, 2.72, 14.359], [7.038, 2.917, 5.915], [7.849, 9.861, 9.696], [1.665, 5.462, 7.02], [6.444, 1.958, 11.719], [0.505, 5.982, 23.848], [4.478, 0.862, 18.304], [8.485, 4.07, 19.649], [8.146, 7.723, 21.839], [5.425, 0.728, 22.035], [5.564, 2.502, 16.385], [8.19, 2.472, 23.794], [3.9, 9.327, 20.033], [0.5, 2.482, 23.853], [5.187, 9.453, 18.348], [5.214, 5.974, 18.219], [0.061, 2.59, 17.575], [5.298, 4.21, 15.2], [0.498, 9.485, 23.855], [6.898, 4.223, 23.421], [8.006, 8.003, 19.753], [4.348, 4.134, 17.924], [9.118, 6.063, 20.123], [9.677, 1.794, 15.843], [6.805, 9.715, 19.714], [8.146, 4.221, 21.836], [8.19, 9.468, 23.8], [5.425, 4.228, 22.031], [1.648, 7.733, 23.426], [0.175, 0.73, 22.037], [5.442, 2.559, 18.708], [2.896, 7.739, 21.839], [9.16, 7.69, 18.162], [5.678, 6.138, 16.144], [8.146, 0.72, 21.841], [5.425, 7.731, 22.033], [9.566, 2.324, 20.233], [7.658, 2.257, 16.187], [0.173, 7.733, 22.039], [4.31, 2.479, 22.32], [6.896, 7.724, 23.424], [0.037, 4.303, 18.778], [6.547, 7.623, 18.354], [1.646, 0.733, 23.429], [8.195, 5.967, 23.794], [9.561, 2.477, 22.323], [4.208, 2.651, 20.223], [5.749, 2.476, 23.848], [2.941, 9.484, 23.799], [9.986, 0.652, 18.316], [8.573, 3.105, 17.802], [0.248, 6.458, 18.623], [2.868, 7.531, 19.68], [1.649, 5.313, 15.912], [6.879, 4.949, 18.725], [9.346, 9.531, 20.235], [8.193, 0.79, 19.571], [2.896, 4.231, 21.835], [2.946, 5.983, 23.79], [2.944, 2.486, 23.797], [9.563, 5.977, 22.322], [8.76, 8.502, 15.469], [2.15, 5.956, 17.763], [4.25, 6.001, 20.075], [9.559, 9.48, 22.326], [6.895, 0.723, 23.426], [4.51, 9.713, 16.303], [5.752, 5.977, 23.845], [4.313, 5.98, 22.317], [1.459, 6.152, 20.222], [0.175, 4.228, 22.037], [4.061, 7.735, 17.982], [1.881, 1.397, 13.813], [1.651, 4.23, 23.424], [4.309, 9.48, 22.324], [5.748, 9.476, 23.852], [2.896, 0.737, 21.842], [4.179, 0.89, 12.519], [1.449, 0.13, 19.79], [9.006, 9.549, 13.814], [3.45, 1.286, 16.235], [4.045, 7.718, 15.079], [1.814, 1.876, 18.348], [2.455, 4.1, 19.551], [8.077, 6.344, 16.397], [9.493, 9.749, 16.923], [10.306, 5.887, 16.63], [7.23, 0.827, 17.68], [1.263, 8.455, 18.878], [0.667, 4.967, 13.92], [3.542, 5.272, 15.165], [6.131, 4.024, 13.384], [10.478, 2.704, 13.894], [7.41, 4.204, 15.689], [0.048, 7.275, 12.633], [7.036, 2.467, 19.909]]}, "structure_after_r2SCAN": {"cell_angstrom": [10.5, 10.5, 29.0], "elements": "O O Si O O Si O O O O Si Si O Si O O Si Si Si O Si O O O Si Si O O O O Si Si O O O O Si O O O O O Si O Si Si O Si O O O O Si O O O O O O O O Si O Si Si Si O O Si O O O O O Hf O O O O O O Hf Hf Hf Hf O Hf Hf O O O O O O O Hf O Hf O O O O O O Hf O Hf Hf O O Hf O Hf O O O O O Hf Hf Hf O O Hf O O O Hf O O O Hf Hf O O Hf O O O O Hf Hf O O O La Hg La La O La La Hg O O O O O O La O O O", "tags": "1001110011011110011100101001010001101000000101000011000101100111111101012112212121111221111122222121122112221122212211111111222211122122121122221111111111111111111", "positions_angstrom": [[7.86, 1.876, 13.964], [4.109, 6.675, 7.274], [1.584, 4.051, 7.798], [8.473, 7.994, 11.365], [7.007, 4.898, 10.858], [2.963, 3.406, 10.376], [2.352, 7.379, 5.521], [8.678, 5.124, 7.415], [2.992, 1.956, 9.729], [8.822, 3.507, 9.515], [1.629, 8.667, 6.242], [8.536, 4.456, 10.785], [1.848, 7.046, 14.612], [1.805, 8.564, 9.467], [6.545, 9.831, 11.916], [1.655, 8.47, 7.868], [7.398, 9.168, 8.331], [1.334, 6.325, 13.242], [8.016, 9.567, 11.248], [2.612, 3.081, 11.963], [3.836, 0.393, 6.1], [2.869, 3.189, 7.33], [2.485, 6.103, 12.118], [0.127, 3.354, 7.634], [3.62, 7.168, 11.564], [7.943, 5.652, 6.051], [7.91, 9.407, 5.231], [0.364, 8.094, 10.118], [6.96, 10.434, 7.411], [2.961, 7.691, 10.159], [5.672, 6.67, 7.694], [6.789, 10.482, 5.79], [5.194, 10.15, 5.549], [2.342, 10.083, 9.661], [3.994, 8.133, 12.77], [5.534, 3.272, 6.456], [9.913, 7.258, 11.14], [0.074, 8.82, 5.754], [6.182, 8.06, 8.39], [6.534, 6.389, 6.363], [7.602, 4.289, 5.178], [2.514, 9.981, 5.848], [3.943, 3.288, 6.1], [4.986, 0.258, 10.034], [9.007, 8.393, 5.957], [5.59, 0.605, 11.5], [3.984, 0.674, 7.705], [2.973, 6.073, 6.268], [8.116, 2.613, 7.081], [3.692, 1.853, 5.346], [1.446, 3.24, 15.948], [1.892, 4.235, 9.445], [9.042, 3.619, 7.929], [3.614, 4.779, 5.446], [7.008, 1.477, 5.145], [4.968, 6.436, 11.029], [8.846, 6.849, 5.404], [4.47, 3.993, 10.336], [8.665, 3.514, 12.135], [8.65, 8.45, 7.555], [5.913, 5.393, 8.662], [3.58, 0.56, 9.265], [9.167, 10.463, 11.976], [7.255, 2.794, 12.775], [3.264, 2.006, 13.058], [5.555, 5.18, 10.237], [9.562, 5.715, 10.734], [4.04, 2.678, 14.302], [7.038, 2.917, 5.915], [7.894, 9.849, 9.679], [1.665, 5.462, 7.02], [6.586, 1.897, 11.575], [0.764, 5.895, 23.725], [4.613, 0.736, 18.189], [8.745, 4.019, 19.52], [8.404, 7.636, 21.716], [5.683, 0.641, 21.911], [5.723, 2.369, 16.231], [8.448, 2.384, 23.67], [4.17, 9.228, 19.935], [0.758, 2.395, 23.73], [5.422, 9.363, 18.24], [5.497, 5.91, 18.121], [0.251, 2.514, 17.438], [5.435, 4.118, 15.123], [0.756, 9.398, 23.731], [7.156, 4.136, 23.298], [8.26, 7.925, 19.627], [4.692, 4.042, 17.828], [9.422, 5.999, 20.025], [9.824, 1.71, 15.707], [7.051, 9.647, 19.6], [8.404, 4.133, 21.712], [8.448, 9.381, 23.676], [5.683, 4.141, 21.908], [1.906, 7.646, 23.302], [0.433, 0.643, 21.914], [5.68, 2.379, 18.572], [3.154, 7.652, 21.715], [9.415, 7.611, 18.058], [5.857, 6.055, 16.034], [8.404, 0.632, 21.718], [5.683, 7.644, 21.91], [9.82, 2.234, 20.101], [7.827, 2.194, 16.075], [0.431, 7.645, 21.915], [4.568, 2.391, 22.197], [7.154, 7.636, 23.301], [0.295, 4.2, 18.671], [6.791, 7.619, 18.191], [1.904, 0.646, 23.305], [8.453, 5.88, 23.671], [9.819, 2.39, 22.199], [4.467, 2.53, 20.096], [6.007, 2.389, 23.725], [3.199, 9.397, 23.675], [10.15, 0.584, 18.175], [8.782, 3.082, 17.651], [0.495, 6.369, 18.511], [3.127, 7.447, 19.574], [1.82, 5.213, 15.793], [7.274, 5.071, 18.564], [9.598, 9.452, 20.108], [8.412, 0.731, 19.498], [3.155, 4.144, 21.712], [3.204, 5.896, 23.666], [3.202, 2.399, 23.674], [9.821, 5.89, 22.199], [8.903, 8.447, 15.376], [2.38, 5.832, 17.615], [4.522, 5.918, 19.955], [9.817, 9.392, 22.202], [7.153, 0.636, 23.302], [4.724, 9.606, 16.186], [6.011, 5.889, 23.722], [4.571, 5.892, 22.193], [1.732, 6.062, 20.092], [0.433, 4.14, 21.914], [4.304, 7.634, 17.869], [2.005, 1.252, 13.746], [1.909, 4.143, 23.3], [4.567, 9.393, 22.2], [6.006, 9.389, 23.728], [3.154, 0.65, 21.718], [4.299, 0.913, 12.423], [1.676, 0.056, 19.659], [9.137, 9.528, 13.753], [3.599, 1.161, 16.127], [4.203, 7.642, 15.038], [2.016, 1.782, 18.185], [2.731, 4.015, 19.412], [8.271, 6.251, 16.302], [9.654, 9.665, 16.825], [10.487, 5.765, 16.547], [7.333, 0.867, 17.656], [1.541, 8.382, 18.752], [0.79, 4.892, 13.792], [3.701, 5.201, 15.043], [6.206, 3.902, 13.283], [10.63, 2.611, 13.763], [7.547, 4.109, 15.56], [0.128, 7.221, 12.596], [7.278, 2.457, 19.787]]}, "run_times": ["melt and quench of 2 cells with the learned potential PET-MAD, 64 runs (163 atoms): 2,840 to 6,545 s each on 4 vCPUs (AMD EPYC, Intel Xeon).", "r²SCAN relaxation, 112 runs (163 atoms): 130 to 1,193 s each on 16 vCPUs (AMD EPYC, Intel Xeon).", "HSE06 single point, 4 runs (163 atoms): 837 to 1,008 s each on 16 vCPUs (Intel Xeon)."]}